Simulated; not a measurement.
{"series": "Ions by the loss of F from MoF2X2, in the gas", "what_changes": "the ligand X", "about": "These values are gathered from the members' own records, and the series may have further members that aren't given here. A pair of members is compared in the methods that have both. The methods disagree on it if two put it in opposite orders, each by more than any stated margin, and it's otherwise too close to tell if one is within that margin. Signs are counted likewise. A percentage is null where the mean size is within the margin. Agreement between methods doesn't show that they're right.", "quantities": [{"quantity": "the threshold at 0 K of dissociative attachment, with the electron on what is lost, in eV", "methods_and_checks": ["A threshold is the least energy that an electron has to bring for the parts at rest, with no barrier or resonance calculated, and a negative one means that the step gives out energy. Single points in PySCF, in a triple-zeta basis with diffuse functions (quadruple zeta for CCSD(T)), on ωB97X-D3(BJ) structures, with a shared spin–orbit shift and, unless the value is vertical, zero-point energy. A member may never have been made. Each ion has the lowest form that any start reached. Other isomers weren't searched for, and may lie lower. Thresholds of attachment aren't checked against measurements."], "members": [{"member": "e⁻ + MoCp2F2 → MoCp2F + F⁻ (X = Cp)", "ωB97M-V": 0.55, "PBE0-D3(BJ)": 0.62, "r²SCAN-D4": 0.85, "B2GP-PLYP-D3(BJ)": 0.67}, {"member": "e⁻ + MoH2F2 → MoH2F + F⁻ (X = H)", "note": "The singlet of MoH2F2 lies too close to its triplet to be sure of its spin.", "ωB97M-V": 2.03, "PBE0-D3(BJ)": 2.03, "r²SCAN-D4": 2.16, "B2GP-PLYP-D3(BJ)": 2.02, "CCSD(T)": 2.03}, {"member": "e⁻ + MoF2Cl2 → MoFCl2 + F⁻ (X = Cl)", "ωB97M-V": 1.22, "PBE0-D3(BJ)": 1.31, "r²SCAN-D4": 1.54, "B2GP-PLYP-D3(BJ)": 1.26, "CCSD(T)": 1.2}], "agreement": {"margin": 0.05, "all methods": {"on_each_member's_sign": {"agree": 3, "disagree": 0}, "on_each_pair's_order": {"agree": 3, "disagree": 0}}, "PBE0-D3(BJ) against ωB97M-V": {"on_each_member's_sign": {"agree": 3, "disagree": 0}, "on_each_pair's_order": {"agree": 3, "disagree": 0}, "mean_difference": 0.0533, "mean_absolute_difference_as_percent_of_the_mean_size": 4.2, "mean_absolute_difference_in_changes_between_members_as_percent_of_their_mean_size": 6.1}, "r²SCAN-D4 against ωB97M-V": {"on_each_member's_sign": {"agree": 3, "disagree": 0}, "on_each_pair's_order": {"agree": 3, "disagree": 0}, "mean_difference": 0.25, "mean_absolute_difference_as_percent_of_the_mean_size": 19.7, "mean_absolute_difference_in_changes_between_members_as_percent_of_their_mean_size": 12.8}, "B2GP-PLYP-D3(BJ) against ωB97M-V": {"on_each_member's_sign": {"agree": 3, "disagree": 0}, "on_each_pair's_order": {"agree": 3, "disagree": 0}, "mean_difference": 0.05, "mean_absolute_difference_as_percent_of_the_mean_size": 4.5, "mean_absolute_difference_in_changes_between_members_as_percent_of_their_mean_size": 8.8}, "CCSD(T) against ωB97M-V": {"on_each_member's_sign": {"agree": 2, "disagree": 0}, "on_each_pair's_order": {"agree": 1, "disagree": 0}, "mean_difference": -0.01, "mean_absolute_difference_as_percent_of_the_mean_size": 0.6, "mean_absolute_difference_in_changes_between_members_as_percent_of_their_mean_size": 2.5}}}, {"quantity": "the threshold at 0 K of dissociative ionisation, in eV", "methods_and_checks": ["A threshold is the least energy that an electron has to bring for the parts at rest, with no barrier or resonance calculated, and a negative one means that the step gives out energy. Single points in PySCF, in a triple-zeta basis with diffuse functions (quadruple zeta for CCSD(T)), on ωB97X-D3(BJ) structures, with a shared spin–orbit shift and, unless the value is vertical, zero-point energy. A member may never have been made. Each ion has the lowest form that any start reached. Other isomers weren't searched for, and may lie lower. The check that follows covers only the members that are marked as within it. On 16 measured thresholds of dissociative ionisation (of halomethanes, three hydrides and three carbonyls), ωB97M-V is off by a mean of 0.25 eV (2.1%), which passes the limit of 3% that was set beforehand, as do its trends."], "members": [{"member": "e⁻ + MoCp2F2 → MoCp2F⁺ + F + 2 e⁻ (X = Cp)", "ωB97M-V": 9.98, "PBE0-D3(BJ)": 9.93, "r²SCAN-D4": 10.21, "B2GP-PLYP-D3(BJ)": 9.96}, {"member": "e⁻ + MoH2F2 → MoH2F⁺ (rearranged) + F + 2 e⁻ (X = H)", "note": "MoH2F⁺ has 1 new H–H contact at a bonding distance (0.77 Å). So this value isn't comparable with an intact ion's. The singlet of MoH2F2 lies too close to its triplet to be sure of its spin.", "ωB97M-V": 13.5, "PBE0-D3(BJ)": 13.44, "r²SCAN-D4": 13.88, "B2GP-PLYP-D3(BJ)": 13.46, "CCSD(T)": 13.52}, {"member": "e⁻ + MoF2Cl2 → MoFCl2⁺ + F + 2 e⁻ (X = Cl)", "ωB97M-V": 13.73, "PBE0-D3(BJ)": 13.61, "r²SCAN-D4": 13.71, "B2GP-PLYP-D3(BJ)": 13.62, "CCSD(T)": 13.65}], "agreement": {"margin": 0.05, "all methods": {"on_each_member's_sign": {"agree": 3, "disagree": 0}, "on_each_pair's_order": {"agree": 2, "disagree": 1}}, "PBE0-D3(BJ) against ωB97M-V": {"on_each_member's_sign": {"agree": 3, "disagree": 0}, "on_each_pair's_order": {"agree": 3, "disagree": 0}, "mean_difference": -0.0767, "mean_absolute_difference_as_percent_of_the_mean_size": 0.6, "mean_absolute_difference_in_changes_between_members_as_percent_of_their_mean_size": 1.9}, "r²SCAN-D4 against ωB97M-V": {"on_each_member's_sign": {"agree": 3, "disagree": 0}, "on_each_pair's_order": {"agree": 2, "disagree": 1}, "mean_difference": 0.197, "mean_absolute_difference_as_percent_of_the_mean_size": 1.7, "mean_absolute_difference_in_changes_between_members_as_percent_of_their_mean_size": 10.7}, "B2GP-PLYP-D3(BJ) against ωB97M-V": {"on_each_member's_sign": {"agree": 3, "disagree": 0}, "on_each_pair's_order": {"agree": 3, "disagree": 0}, "mean_difference": -0.0567, "mean_absolute_difference_as_percent_of_the_mean_size": 0.5, "mean_absolute_difference_in_changes_between_members_as_percent_of_their_mean_size": 2.4}, "CCSD(T) against ωB97M-V": {"on_each_member's_sign": {"agree": 2, "disagree": 0}, "on_each_pair's_order": {"agree": 1, "disagree": 0}, "mean_difference": -0.03, "mean_absolute_difference_as_percent_of_the_mean_size": 0.4, "mean_absolute_difference_in_changes_between_members_as_percent_of_their_mean_size": 43.5}}}, {"quantity": "the threshold at 0 K of dissociative attachment, with the electron on what remains, in eV", "methods_and_checks": ["A threshold is the least energy that an electron has to bring for the parts at rest, with no barrier or resonance calculated, and a negative one means that the step gives out energy. Single points in PySCF, in a triple-zeta basis with diffuse functions (quadruple zeta for CCSD(T)), on ωB97X-D3(BJ) structures, with a shared spin–orbit shift and, unless the value is vertical, zero-point energy. A member may never have been made. Each ion has the lowest form that any start reached. Other isomers weren't searched for, and may lie lower. Thresholds of attachment aren't checked against measurements."], "members": [{"member": "e⁻ + MoCp2F2 → MoCp2F⁻ + F (X = Cp)", "ωB97M-V": 3.14, "PBE0-D3(BJ)": 3.08, "r²SCAN-D4": 3.35, "B2GP-PLYP-D3(BJ)": 3.07}, {"member": "e⁻ + MoH2F2 → MoH2F⁻ + F (X = H)", "note": "The singlet of MoH2F2 lies too close to its triplet to be sure of its spin.", "ωB97M-V": 3.95, "PBE0-D3(BJ)": 3.84, "r²SCAN-D4": 4.08, "B2GP-PLYP-D3(BJ)": 3.99, "CCSD(T)": 3.86}, {"member": "e⁻ + MoF2Cl2 → MoFCl2⁻ + F (X = Cl)", "ωB97M-V": 2.41, "PBE0-D3(BJ)": 2.47, "r²SCAN-D4": 2.84, "B2GP-PLYP-D3(BJ)": 2.54, "CCSD(T)": 2.4}], "agreement": {"margin": 0.05, "all methods": {"on_each_member's_sign": {"agree": 3, "disagree": 0}, "on_each_pair's_order": {"agree": 3, "disagree": 0}}, "PBE0-D3(BJ) against ωB97M-V": {"on_each_member's_sign": {"agree": 3, "disagree": 0}, "on_each_pair's_order": {"agree": 3, "disagree": 0}, "mean_difference": -0.0367, "mean_absolute_difference_as_percent_of_the_mean_size": 2.4, "mean_absolute_difference_in_changes_between_members_as_percent_of_their_mean_size": 11.0}, "r²SCAN-D4 against ωB97M-V": {"on_each_member's_sign": {"agree": 3, "disagree": 0}, "on_each_pair's_order": {"agree": 3, "disagree": 0}, "mean_difference": 0.257, "mean_absolute_difference_as_percent_of_the_mean_size": 8.1, "mean_absolute_difference_in_changes_between_members_as_percent_of_their_mean_size": 19.5}, "B2GP-PLYP-D3(BJ) against ωB97M-V": {"on_each_member's_sign": {"agree": 3, "disagree": 0}, "on_each_pair's_order": {"agree": 3, "disagree": 0}, "mean_difference": 0.0333, "mean_absolute_difference_as_percent_of_the_mean_size": 2.5, "mean_absolute_difference_in_changes_between_members_as_percent_of_their_mean_size": 13.0}, "CCSD(T) against ωB97M-V": {"on_each_member's_sign": {"agree": 2, "disagree": 0}, "on_each_pair's_order": {"agree": 1, "disagree": 0}, "mean_difference": -0.05, "mean_absolute_difference_as_percent_of_the_mean_size": 1.6, "mean_absolute_difference_in_changes_between_members_as_percent_of_their_mean_size": 5.2}}}]}